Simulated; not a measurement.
{"formula": "MgCu2In", "space_group": "Fm-3m", "property": "orbital make-up of the electronic states", "method": {"name": "r²SCAN, with Löwdin's projections of the states", "program": "our DFT code", "known_error": "In our tests on 61 crystals, our DFT code and VASP agreed within 0.05 eV on a centre and 1 point on a share nine times in ten, but another choice of orbitals often changes a share by 10 to 60% of itself, and typically moves a centre by 0.1 eV, or by 0.3 for an early metal's d and 0.7 for a metal's p."}, "notes": ["Our DFT code projects the states on free atoms' orbitals, made orthogonal by Löwdin's method, and our own script averages over energy, so counts and shares are approximate.", "A shell's centre is the mean energy of the middle 80% of its filled states, over all its element's atoms, and its marks are the means around their 10% and 90% points. Its count includes its share of the bonds, so a formally empty shell has one too.", "Energies are from the Fermi level, and states are counted down to −12 eV, or −17 for In 5s and In 5p. A shell may have gaps between its marks, so its centre is a mean and needn't be a level. Weight in a distant band can pull a mark far out, and the centre too.", "Densities of states are of both spins, and are converged to about 5%, except beside narrow peaks and in dips. Those at the Fermi level are averaged over about 0.1 eV, so beside a steep edge they take in its tail.", "The rest of the states lies in shells that aren't named, such as most elements' outer s, or in no orbital, as between the atoms. Most metals' empty p shells aren't projected on, so their neighbours' counts and shares take in part of that weight.", "These states are calculated without spin–orbit coupling, which would split In 5p."], "structure": {"cell": {"a": 6.296}, "sites": [["Mg", "4a", 0, 0, 0], ["Cu", "8c", 0.25, 0.25, 0.25], ["In", "4b", 0.5, 0.5, 0.5]], "relaxed_in": "r²SCAN", "starting_structure": "a calculated one from the Alexandria database"}, "values": {"filled_shells": {"Cu 3d": {"electrons_per_atom": 9.8, "centre_eV": -3.51, "lower_mark_eV": -4.3, "upper_mark_eV": -2.8}, "In 5s": {"electrons_per_atom": 1.4, "centre_eV": -6.52, "lower_mark_eV": -8.9, "upper_mark_eV": -1.9}, "In 5p": {"electrons_per_atom": 3.3, "centre_eV": -3.36, "lower_mark_eV": -6.5, "upper_mark_eV": -0.7}}, "states_at_the_fermi_level_per_eV_per_atom": 0.2, "mean_states_per_eV_per_atom_in_ranges_from_the_fermi_level": {"−1.5 to 0 eV": 0.27, "−0.3 to 0 eV": 0.22, "0 to 0.3 eV": 0.2, "0 to 1.5 eV": 0.22}, "shares_at_the_fermi_level_percent": {"In 5p": 51, "Cu 3d": 13, "In 5s": 6, "the rest": 29}, "states_at_the_fermi_level_per_eV_per_atom_of_its_element": {"Cu 3d": 0.053, "In 5s": 0.047, "In 5p": 0.41}}, "ground_state": {"method": "r²SCAN", "program": "our DFT code", "energy_above_hull_meV_per_atom": 32, "magnetic_order": "none"}, "notes_on_the_results": {"notes": ["Within 1.5 eV of the Fermi level the density of states, per eV and atom and averaged over about 0.1 eV, is highest (0.35) at the lower end of that range. Within 1.5 eV of the Fermi level it is lowest (0.20) at the Fermi level.", "The remaining notes are on the crystal's structure and ground state.", "Another structure of this formula, one from Alexandria in space group P6_3/mmc, lies 12 meV per atom below the crystal."]}, "run_times": {"this_property": ["Our DFT code, r²SCAN single point with density of states (4 atoms, 10×10×10 k-mesh, 18×18×18 k-mesh for the density of states): 18 s on 4 vCPUs (Intel Xeon)."]}}